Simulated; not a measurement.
{"formula": "Bi4Ti3O12", "space_group": "Aea2", "property": "a calculation that gave no result", "of": {"calculation": "a search for hops in a learned potential", "settings": {"ion": "O", "by": "interstitial"}}, "method": {"name": "a search for hops in a learned potential, for the crystal as relaxed in r²SCAN", "program": "UPET 0.3.1, and the DFT code"}, "notes": ["The remaining notes are on the crystal's structure and ground state.", "With spin–orbit coupling a gap in r²SCAN is usually too narrow, so it needn't be nearer the real one than the gap without."], "caution": "The crystal's structure or ground state is in some doubt; see the notes after the results.", "structure": {"cell": {"a": 5.424, "b": 33.015, "c": 5.476}, "sites": [["Bi", "8b", 0.0005, 0.0662, 0], ["Bi", "8b", 0.0231, 0.2114, 0.0206], ["Ti", "4a", 0, 0, 0.4551], ["Ti", "8b", 0.0019, 0.3723, 0.9496], ["O", "8b", 0.0579, 0.1801, 0.4411], ["O", "8b", 0.0703, 0.4416, 0.9041], ["O", "8b", 0.2059, 0.3766, 0.6389], ["O", "8b", 0.2272, 0.11, 0.701], ["O", "8b", 0.2393, 0.2501, 0.7439], ["O", "8b", 0.2453, 0.0092, 0.1688]], "relaxed_in": "r²SCAN", "starting_structure": "a calculated one from the Materials Project"}, "ground_state": {"method": "r²SCAN", "program": "dft", "energy_above_hull_meV_per_atom": 0, "magnetic_order": "none"}, "notes_on_the_results": {"notes": ["No barrier is given for interstitial O, since the search in the learned potential failed to reach the saddle of a hop that may decide the barrier, and a second search, in PET-OMat, gave no sound path either. So DFT had no sound path to calculate. The search ran in the learned potential PET-MAD, in a supercell of 76 atoms that repeats every 7.7 Å, with the crystal's lattice held. The interstitial and its saddles were then relaxed again in a cell of 304 atoms (15.4 Å), whose energies are given. The potential has no notion of charge. In PET-MAD the perfect supercell is slightly unstable: relaxed from small random shifts, its atoms end up to 0.30 Å from their sites, and its energy falls by 0.7 meV per atom, or 0.05 eV in all. The hops are those of the distorted supercell, with one of each kind standing for the rest. The interstitial can rest in several forms. Form A is at (0.56, 0.18, 0.06), with 1 Ti at 1.92 Å and 1 O at 1.45 Å. Form B, which is 0.03 eV higher, is at (0.39, 0.18, 0.08), with 1 Ti at 1.93 Å and 1 O at 1.45 Å. Form C, which is 0.40 eV higher, is at (0.35, 0.37, 0.00), with 1 Ti at 1.93 Å and 1 O at 1.46 Å. Form D, which is 0.90 eV higher, is a pair of O atoms 1.50 Å apart that share one O4 site. Form F, which is 0.68 eV higher, is at (0.35, 0.34, 0.19), with 1 Ti at 1.93 Å and 1 O at 1.45 Å. Form G, which is 0.54 eV higher, is at (0.69, 0.16, 0.17), with 1 Ti at 1.91 Å and 1 O at 1.46 Å. Form H, which is 0.60 eV higher, is at (0.28, 0.14, 0.23), with 2 Ti at 2.03 to 2.07 Å and 1 O at 1.46 Å. Form E is 0.54 eV higher. Energies are counted from the interstitial's lowest form. The interstitial's lowest hops are one from form B to form H, in which 2 atoms move together, by 2.05 and 0.83 Å, with its saddle at 0.61 eV; one from form C to form G, in which 2 atoms move together, by 1.29 and 0.88 Å, at 0.86 eV; one from form F to form D, in which 3 atoms move together, by 2.68, 2.53 and 0.97 Å, at 1.29 eV; one from form B to form C, in which 2 atoms move together, by 3.43 and 0.88 Å, at 1.41 eV in the smaller cell; one from form C to form H, in which 2 atoms move together, by 2.74 and 2.12 Å, at 1.47 eV in the smaller cell. A saddle that is given only for the smaller cell couldn't be followed into the larger. Of 80 candidate hops, 8 were followed to a saddle. As the potential relaxes them, without DFT, the hops that it followed to a saddle cross the crystal along c at 1.47 eV, which is at best an upper limit. That figure doesn't count as a value. Halfway along, and roughly relaxed by the potential in the smaller cell, one hop whose saddle wasn't reached lies at 0.61 eV. The search broke down there, so that is no result. Every barrier, place, length and energy here, but the perfect crystal's, comes from structures that the learned potential relaxed and DFT didn't. Fixed settings of the search for hops, unless a run says otherwise: BFGS relaxes the defect's forms to 0.015 eV/Å or for 150 steps, whichever comes first. A band starts with 5 to 9 images between its ends, and has springs of 1 eV/Å² and the improved tangent. FIRE moves it to 0.3 eV/Å or for 25 steps, and then, with its top image climbing and looser limits for the others, to 0.04 eV/Å or for 80 steps. A band that passes a resting place is split there. A top image that hasn't settled is then moved on its own, by BFGS. A hop is given up if its ends relax to other places, if over 0.12 eV/Å is left on its top image, or if an atom jumps over 2.2 Å between images. In a larger cell BFGS relaxes each form and saddle to 0.01 eV/Å or for 110 steps, with a saddle kept from moving along its band. Any band still running 120 minutes into the search is stopped, and so is any relaxation at 180 minutes. Within one search, any second potential only recalculates the energies, with no atom moved, and its figures aren't given here.", "In hindsight, the atoms don't move in step in the hops whose moves are 2.68, 2.53 and 0.97 Å; and 2.74 and 2.12 Å, though they're said to move together. At the top of each path, at least one of them has under a third of the fastest one's pace, for the length of its move.", "The remaining notes are on the crystal's structure and ground state.", "The ground state's band edges weren't searched for again with spin–orbit coupling, so its gap with that may be too wide.", "Without spin–orbit coupling, a wide gap in r²SCAN of an oxide of Bi is typically within about 10% of the measured edge of absorption."]}, "run_times": {"this_calculation": ["The learned potential PET-MAD, relaxations and nudged elastic bands for an interstitial's hops (77 atoms, at least 8 paths, minima and saddles relaxed again with 305 atoms): 2.1 h on 16 vCPUs (Intel Xeon).", "The learned potential PET-OMat, relaxations and nudged elastic bands for an interstitial's hops (77 atoms, at least 15 paths, minima and saddles relaxed again with 305 atoms): 84 min on 16 vCPUs (AMD EPYC).", "Together these used 55 vCPU-hours."]}}